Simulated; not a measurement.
{"formula": "Tl2Te3", "space_group": "Cc", "property": "the gap's shift by zero-point motion and by warming, and its slope", "method": {"name": "the gap with temperature, starting from the crystal as relaxed in r²SCAN+rVV10", "program": "VASP 6.6.1; our DFT code; the learned potential PET-OMAD; the learned potential PET-MAD", "settings": {"functional": "r2SCAN"}, "run_in": "r²SCAN", "in_general": "Second-order perturbation theory (Allen, Heine and Cardona, non-adiabatic) shifts the ground state's band edges by PBEsol's or r²SCAN's harmonic phonons, corrected for long polar waves. Thermal expansion comes from a learned potential, which relaxes the crystal itself, and its effect from the ground state's method. Anharmonicity, spin–orbit coupling and excitons are omitted. PBE's zero-point shifts mostly lie within 25% of measured ones (Miglio and others, 2020), and slopes are usually too gentle. A run that names no functional takes r²SCAN where the tool allows that for the crystal, and otherwise PBEsol. In our tests on 15 crystals, r²SCAN's zero-point shifts were 40% over measured ones at the median. PBEsol's shifts are ABINIT's or Quantum ESPRESSO 7.5's, with our own pseudopotentials. r²SCAN's are VASP's, from displaced supercells. Our scripts join the sums and work out α, the expansion, supercells' force constants and, outside ABINIT, the longest waves."}, "caution": "Some of these results are doubtful; see the notes after them.", "values": {"zero-point_shift_of_the_gap_with_r²SCAN's_phonons_in_meV": null, "shift_of_the_gap_at_300_K_from_the_static_crystal's_with_r²SCAN's_phonons_in_meV": null, "change_of_the_gap_with_temperature_near_300_K_with_r²SCAN's_phonons_in_meV/K": null, "change_of_the_gap_with_temperature_near_300_K_at_a_fixed_lattice_with_r²SCAN's_phonons_in_meV/K": null, "zero-point_shift_of_the_gap_at_a_fixed_lattice_with_r²SCAN's_phonons_in_meV": null, "shift_of_the_gap_at_300_K_at_a_fixed_lattice_with_r²SCAN's_phonons_in_meV": null, "band_gap_at_300_K_with_r²SCAN's_phonons_in_eV": null, "Fröhlich_coupling_α_of_the_more_strongly_coupled_carrier_with_r²SCAN's_phonons": null}, "structure": {"cell": {"a": 12.005, "b": 6.732, "c": 10.298, "beta": 123}, "sites": [["Tl", "4a", 0, 0.0127, 0], ["Tl", "4a", 0.0747, 0.4112, 0.7403], ["Te", "4a", 0.266, 0.2326, 0.5206], ["Te", "4a", 0.2852, 0.3537, 0.1375], ["Te", "4a", 0.3308, 0.0511, 0.8013]], "relaxed_in": "r²SCAN+rVV10", "starting_structure": "a calculated one from the Materials Project"}, "notes_on_the_results": {"notes": ["The gap with temperature, by the non-adiabatic theory of Allen, Heine and Cardona in VASP, with r²SCAN's electrons and harmonic phonons in the ground state's own cell: not settled. In r²SCAN a phonon branch is imaginary or nearly so between the wave vectors that were calculated. Either the crystal is close to a distortion or the interpolation fails, and harmonic averages can't be trusted. With harmonic phonons, Tl would move by over 0.25 Å along each axis at 300 K, which is too far for this theory. What was calculated follows, but may be far off, and counts as no value. Between the ground state's band edges this calculation has a gap of 0.52 eV.", "At a fixed lattice, zero-point motion moves the valence edge (at a point near k = (0.42, 0, −0.56)) by +19 meV and the conduction edge (at a point near k = (0, 0.44, 0)) by −35, and so the gap by −54. At 300 K these are +66, −151 and −216 meV.", "For comparison, the long-range field of polar phonons alone would bind a hole by 9 meV (α = 0.98, with ⟨√m⟩² = 0.4 electron masses), and an electron by 11 meV (α = 1.2, with ⟨√m⟩² = 0.59 electron masses). That is Fröhlich's αħω, with ε∞ = 18.2, ε₀ = 65.9 and a mean polar phonon of 9 meV. The Born charges and ε∞ are by perturbation theory in our DFT code, with r²SCAN.", "The phonons' mean energy is 7 meV. The atoms' root mean square displacements along one axis at 0 and 300 K are, in pm: Te 5.0 and 21.7; Tl 5.3 and 25.5.", "The crystal distorts, or has imaginary modes at rest or under a slight strain, in the learned potential PET-OMAD, which relaxes the structure in place of DFT. The thermal expansion is left out, since in the learned potential PET-MAD, which relaxes the structure in place of DFT, the crystal's phonons, averaged over its pulls and pushes, have an imaginary mode of 13i cm⁻¹. It may be unstable, or turn so under a slight strain, but a potential can also invent such a mode.", "Without the expansion there are no totals. At a fixed lattice, the gap changes by −0.630 meV/K near 300 K. None of these shifts is settled.", "The phonons were calculated in one supercell, of 40 atoms and with one wave vector for its electrons, and interpolated to a mesh of 12×12×8, with a correction for longer polar waves. Halving that mesh moves the shifts at 0 and 300 K by 26 and 78 meV, and the slope by 0.18 meV/K, which is too much to trust them. The sum's broadening, of 20 meV, makes the polar phonons' part of the slope a tenth or two too steep. The interpolation has the atoms' dipoles but not their quadrupoles, which overstates the piezoelectric coupling to sound, and can steepen the gap's fall by a few hundredths of a meV/K. The valence edge's shift was taken 0.05 Å⁻¹ from it, at the nearest point that the sums' meshes hold, which makes it less sure. The conduction edge's shift was taken 0.10 Å⁻¹ from it, at the nearest point that the sums' meshes hold, which makes it less sure. Some phonons come out imaginary or next to zero from the interpolation, and the imaginary ones are left out. Te and Tl move so far that anharmonicity, which is left out, probably matters at 300 K. Spin–orbit coupling is left out, which with Te and Tl can change an edge and its shift.", "A second run, in a wider supercell, could outlast the 20 hours that a run is given here."]}, "run_times": {"this_calculation": ["Our DFT code, r²SCAN single point (10 atoms, 60 k-points): 8 s on 4 vCPUs (AMD EPYC).", "Our DFT code, r²SCAN DFPT permittivity and Born charges with their ground state (10 atoms, 60 k-points, 480-point k-mesh for the density and further k-points of its own for the field's response): 3.1 min on 16 vCPUs (AMD EPYC).", "The learned potential PET-OMAD, relaxation (10 atoms): 13 s on 4 vCPUs (Intel Xeon).", "The learned potential PET-MAD, relaxation, and quasi-harmonic phonons in supercells (10-atom unit cell): 93 s on 4 vCPUs (Intel Xeon).", "Our DFT code, r²SCAN+rVV10 single point with band energies (10 atoms, 60 k-points, bands at 41 k-points): 14 s on 16 vCPUs (AMD EPYC).", "Our DFT code, r²SCAN+rVV10 single point with band energies, 2 runs (10 atoms, 60 k-points): 12 s (bands at 1 k-point) and 13 s (bands at 11 k-points) on 4 vCPUs (AMD EPYC)."]}}